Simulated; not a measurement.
{"step": "Al(CH3CH(CH2)CH3)2(acac)* → Al(CH3CH(CH2)CH3)2* + acac*", "abbreviations": {"CH3CH(CH2)CH3": "isobutyl, C4H9", "acac": "acetylacetonate, C5H7O2"}, "face": "RuAl(100)", "about": "Part of a network of reactions for the thermal atomic layer deposition of RuAl on itself. The slab was cut from the crystal at rev-vdW-DF2's lattice (a = 2.993 Å), and is 8.8 Å thick, with its lowest 57% of atoms held and Al outermost. In rev-vdW-DF2 it had the lowest surface energy of 8 endings of 5 low-index faces that aren't polar, each in its smallest cell, at chemical potentials midway between those of the film's equilibria with its two neighbouring solids. In rev-vdW-DF2's tests of this slab with Cl, CO and an adatom, a finer k-mesh than the energies' moved an energy of adsorption by up to 0.02 eV (0.9%), a wider cell (where the site was the same) by 0.02 eV (0.9%), and more held layers by 0.02 eV (1.2%), where the percentages are of those energies' mean size.", "method": "Plane-wave PAW DFT in our DFT code. rev-vdW-DF2 made the structures and vibrations, from starts that learned potentials proposed, and r²SCAN+rVV10, optB88-vdW and RPBE are single points on those structures. optB88-vdW is close kin to rev-vdW-DF2, so their agreement shows little, and RPBE has no dispersion, so it binds large fragments too weakly. A star marks what is adsorbed. Each fragment is alone in its cell on a clean face, where a film that grows is crowded and rough. Energies are electronic, with no zero-point energy unless they say so. The slab is Al72Ru54, with its lowest 72 atoms held, in a cell of 1.61 nm² by 30 Å, with a dipole correction. Its k-mesh is 2×2 shifted for structures and 3×3 for energies, which are extrapolated from a Gaussian smearing of 0.2 eV. Each energy had a search for lower electronic states. rev-vdW-DF2's also tested for a magnet, and the other methods have spin only where it found one. Wavenumbers are with the slab held still, so by the reduced mass the stretch of a bond to one of its atoms is too low, by up to about half where that atom is much the lighter. Reactants and products are each at their lowest found, and apart, from runs that aren't among those timed here. Free molecules and solids were relaxed in rev-vdW-DF2 too, in cells and meshes of their own, and each method has one cutoff for them and the slab. Atoms count as bonded within 1.22 times the sum of their covalent radii plus 0.1 Å, and hollows of different stacking aren't told apart.", "search": "The learned potential PET-MAD began 64 scans, and refined the lowest, which it also tried at 24 other places. Another learned potential climbed from 32 copies of the lowest tops. DFT tried 1 of the lowest paths, and a lower one may exist. Moves between sites and conformers are taken to be faster than the step. One calculator jumped between all these structures, which is the likely cause of any warning on its trajectory's energy.", "known_errors": ["Against 15 barriers of small molecules on Ru, Rh, Ir and NiAl, derived from measurements (three are those of functionals that match molecular beams, one of them RPBE), the mean absolute error was 0.41 eV (46% of the mean size) in rev-vdW-DF2, 0.50 (55%) in r²SCAN+rVV10, 0.35 (39%) in optB88-vdW and 0.16 (18%) in RPBE. On average rev-vdW-DF2 put the 7 from the gas 0.56 eV (77%) too low, the 5 splittings on the surface 0.29 eV (31%) too low and the 3 recombinations 0.28 eV (22%) too high. In rev-vdW-DF2, 29 differences between them of over 0.2 eV (0.87 on average) were 58% off, and 86% had the right sign. So rev-vdW-DF2 missed our pass mark (0.2 eV and 25%, with differences under 50% off and 85% right in sign). RPBE met it. Trends between faces are barely tested. No measured case had a halogen, a precursor or a large ligand, or was on Mo or a silicide.", "In all 26 whole reactions that were checked against tabulated enthalpies (of metal halides, carbonyls and RuO₄), all four methods put the way from the gaseous precursor to the film too far uphill, by a mean 1.6 to 1.9 eV a molecule (47% to 57% of the mean size). Their spread doesn't show this error, and how it's shared among the steps is unknown.", "A random 162 steps were searched again on PET-MAD alone, about three times as hard and from another seed. In rev-vdW-DF2 its top was over 0.1 eV lower (about 14% of a typical barrier) in 24, and that much higher in 11. Only 10 of the lower ones were converged saddles that lead to the products, and those were at most 0.5 eV lower.", "As a test of the program alone, VASP made r²SCAN+rVV10 single points on the same structures for 1099 steps of smaller fragments without spin. Its barriers differed from our DFT code's by a mean 0.004 eV (0.6% of their mean size), and by at most 0.03."], "outcome": "On the lowest proposed path DFT found no saddle, and its products relaxed straight back to the reactants. The path may rise further, so the barrier is a lower bound for it. The top is no stationary point: DFT relaxed it with its reacting coordinates held where PET-MAD's path was highest, and with springs on any other bond within the adsorbate that was about to part.", "top_above_the_reactants_eV": {"r²SCAN+rVV10": 2.97, "optB88-vdW": 2.44, "RPBE": 2.24}, "top_above_the_free_molecule_eV": {"r²SCAN+rVV10": 0.06, "optB88-vdW": -0.69, "RPBE": 1.55, "signs": "differ"}, "reaction_energy_eV": {"rev-vdW-DF2": 1.59, "r²SCAN+rVV10": 1.82, "optB88-vdW": 1.65, "RPBE": 1.34, "range": "0.48 eV, 30% of their mean size (0.23 eV without RPBE)", "signs": "agree"}, "rates": {"about": "By transition-state theory, at kT/h over the highest in free energy of the top and the two sides, with no tunnelling, diffusion or count of equivalent paths. Where two fragments meet, a constant is per site, and is to be multiplied by both coverages. The adsorbate's atoms vibrate harmonically on a rigid slab, with imaginary modes and those under 50 cm⁻¹ raised to that, which understates the entropy of what is loosely bound.", "°C": [200, 300, 400], "forward": {"rev-vdW-DF2_zero_point_change_to_the_top_eV": -0.09, "rev-vdW-DF2_prefactor_over_the_top_at_300_°C_per_s": "2.2e+14", "log10_rate_constant_per_s": {"rev-vdW-DF2": [-11.6, -7.0, -3.8], "r²SCAN+rVV10": [-16.4, -11.0, -7.1], "optB88-vdW": [-10.8, -6.3, -3.1], "RPBE": [-8.7, -4.6, -1.7], "range": [7.7, 6.4, 5.4], "range_without_RPBE": [5.6, 4.7, 4.0]}}, "backward": {"rev-vdW-DF2_zero_point_change_to_the_top_eV": -0.04, "rev-vdW-DF2_prefactor_over_the_top_at_300_°C_per_s": "1.7e+13", "log10_rate_constant_per_s": {"rev-vdW-DF2": [3.6, 5.3, 6.5], "r²SCAN+rVV10": [1.3, 3.4, 4.9], "optB88-vdW": [5.1, 6.6, 7.6], "RPBE": [3.9, 5.6, 6.8], "range": [3.8, 3.2, 2.7], "range_without_RPBE": [3.8, 3.2, 2.7]}}, "from_the_gas": {"about": "Of an ideal gas that is trapped at every collision, and then either leaves or takes this step, on 15 sites a nm².", "collisions_per_site_and_s_at_10_Pa": [5200.0, 4700.0, 4400.0], "log10_chance_per_collision": {"rev-vdW-DF2": [-1.8, -2.6, -3.1], "r²SCAN+rVV10": [-6.6, -6.5, -6.5], "optB88-vdW": [0.0, -0.3, -0.9], "RPBE": [-22.4, -19.6, -17.6], "range": [22.4, 19.3, 16.7], "range_without_RPBE": [6.6, 6.2, 5.6]}}}, "in_rev-vdW-DF2": {"apart": {"Al(CH3CH(CH2)CH3)2(acac)*": "C to 1 Al (×2); O to 1 Al (×2)", "Al(CH3CH(CH2)CH3)2*": "Al to 4 Al and 1 Ru; C to 1 Al", "acac*": "O to 1 Al (×2); C to 1 Al (×2)"}, "along_the_path": {"before": {"eV_against_the_top_on_the_structures_mesh": -1.39, "parting_Al1–O33_Å": 1.88, "bonded": "Al to 4 Al and 1 Ru; C to 1 Al (×2); O to 1 Al; O to 2 Al"}, "top": {"eV_against_the_top_on_the_structures_mesh": 0.0, "parting_Al1–O33_Å": 3.53, "bonded": "Al to 1 Al; C to 1 Al; O to 1 Al; O to 2 Al"}}, "at_the_top": {"bonds_to_the_slab_Å": {"Al1–Al(s)": [2.63], "C32–Al(s)": [2.12], "O33–Al(s)": [1.77], "O41–Al(s)": [1.83, 2.28]}, "own_bonds_Å": {"Al1–C2": 2.02, "C2–C5": 1.53, "C5–C7": 1.53, "C5–C11": 1.53, "Al1–C15": 2.0, "C15–C18": 1.53, "C18–C20": 1.53, "C18–C24": 1.53, "C28–C32": 1.53, "C32–O33": 1.45, "C32–C34": 1.49, "C34–C36": 1.36, "C36–C37": 1.5, "C36–O41": 1.37}, "bader_charge_e": -2.89, "bader_charges_e": {"Al1": 1.12, "C2": -0.64, "C5": 0.09, "C7": -0.01, "C11": 0.02, "C15": -0.66, "C18": 0.1, "C20": 0.01, "C24": 0.03, "C28": 0.02, "C32": -0.05, "O33": -1.31, "C34": -0.04, "C36": 0.45, "C37": 0.04, "O41": -1.44}, "work_function_eV": {"clean": 3.39, "with_it": 3.76}, "largest_move_of_a_slab_atom_Å": 0.31, "wavenumbers_cm-1": "183i 22 34 41 50 54 71 74 79 85 95 98 129 137 147 166 180 183 205 218 230 236 241 253 261 271 283 317 323 341 369 378 385 402 409 426 480 519 551 578 598 622 634 656 785 796 816 821 872 888 910 927 932 934 944 945 975 995 996 1005 1019 1029 1042 1049 1123 1141 1142 1147 1155 1157 1171 1193 1229 1250 1295 1299 1307 1312 1327 1339 1353 1355 1356 1386 1390 1402 1404 1411 1426 1427 1428 1430 1431 1442 1444 1447 1452 1587 2609 2815 2857 2867 2873 2881 2893 2898 2908 2915 2918 2922 2922 2940 2945 2954 2968 2972 2972 2979 2985 3002 3013 3025 3035", "structure_Å": "Al1 0.00 0.00 2.93; C2 -1.50 -1.03 3.79; H3 -2.41 -0.38 3.75; H4 -1.28 -1.17 4.87; C5 -1.84 -2.39 3.18; H6 -2.01 -2.23 2.08; C7 -0.66 -3.36 3.29; H8 0.26 -2.96 2.84; H9 -0.44 -3.56 4.36; H10 -0.89 -4.33 2.82; C11 -3.13 -3.02 3.70; H12 -3.05 -3.21 4.78; H13 -3.99 -2.35 3.54; H14 -3.34 -3.98 3.20; C15 1.38 0.52 4.28; H16 0.99 0.19 5.26; H17 2.22 -0.17 4.05; C18 1.95 1.94 4.42; H19 1.12 2.63 4.68; C20 2.57 2.43 3.11; H21 3.37 1.75 2.78; H22 1.79 2.47 2.32; H23 2.99 3.45 3.20; C24 2.99 2.03 5.54; H25 3.84 1.36 5.32; H26 3.38 3.05 5.67; H27 2.56 1.71 6.50; C28 2.99 -4.31 2.98; H29 2.55 -3.91 3.91; H30 3.76 -5.06 3.24; H31 2.18 -4.83 2.43; C32 3.59 -3.18 2.14; O33 2.54 -2.22 1.88; C34 4.72 -2.55 2.88; H35 5.11 -3.11 3.73; C36 5.30 -1.34 2.69; C37 6.30 -0.73 3.63; H38 6.56 -1.42 4.45; H39 7.22 -0.44 3.09; H40 5.88 0.19 4.08; O41 5.07 -0.54 1.59; Al(s) 0.01 0.27 0.31; Al(s) 4.18 -3.89 0.23; Al(s) 2.12 -1.87 0.19; Al(s) 4.24 0.17 0.13; Al(s) 6.24 -1.75 0.05"}}, "notes": ["Whatever has over nine atoms other than H is in a wider cell than the rest. Each energy is taken against its own cell's clean slab.", "No barrier was sought between the gas and its adsorbed state."], "run_times": ["a search for a fragment's poses with the learned potential PET-MAD (167 atoms): 2,037 s on 16 vCPUs (AMD EPYC).", "a search for a step's saddles with the learned potential PET-MAD (167 atoms): 8,432 s on 16 vCPUs (AMD EPYC).", "rev-vdW-DF2 search for a saddle and its ends in our DFT code, with the learned potential PET-MAD choosing the steps, 2 runs (167 atoms): 1,165 to 3,923 s each on 16 vCPUs (AMD EPYC, Intel Xeon).", "rev-vdW-DF2 relaxation of a slab in our DFT code (126 atoms): 84 s on 16 vCPUs (AMD EPYC).", "rev-vdW-DF2 single point on a slab in our DFT code, with a search for lower electronic states, 3 runs (126 to 167 atoms): 59 to 556 s each on 16 vCPUs (AMD EPYC).", "r²SCAN+rVV10 single point on a slab in our DFT code, with a search for lower electronic states, 2 runs (126 to 167 atoms): 273 to 667 s each on 16 vCPUs (AMD EPYC, Intel Xeon).", "optB88-vdW single point on a slab in our DFT code, with a search for lower electronic states, 2 runs (126 to 167 atoms): 100 to 141 s each on 16 vCPUs (AMD EPYC).", "RPBE single point on a slab in our DFT code, with a search for lower electronic states, 2 runs (126 to 167 atoms): 68 to 79 s each on 16 vCPUs (AMD EPYC).", "searches for saddles and their ends with a learned potential, and not DFT (167 atoms): 19 s on one shared H100.", "rev-vdW-DF2 force constants of an adsorbate by finite differences in our DFT code, 7 runs (167 atoms): 1,120 to 2,636 s each on 16 vCPUs (AMD EPYC, Intel Xeon)."]}